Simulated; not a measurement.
{"formula": "RbK3Mo2O8", "space_group": "P-3m1", "property": "refractive index and optical absorption", "method": {"name": "r²SCAN by independent particles, moved to HSE06's gap, without excitons, local fields, phonons or spin–orbit coupling", "program": "dft", "known_error": "In our tests on 54 crystals with direct gaps over 1.2 eV, it missed the refractive index measured below the gap by 3% on average, while Abbe numbers were about a quarter too high, and absorption near the edge was often only half the measured."}, "notes": ["The onsets share the error of HSE06's gap. In our tests on 35 oxides of early transition metals to which it gave over 4 eV, HSE06's gap was always wider than the measured one, mostly an edge of absorption, by 1.0 eV on average.", "The remaining notes are on the crystal's structure and ground state.", "In a wide-gap oxide of Ti, V, Nb, Ta, Mo or W, the gap in r²SCAN is typically 0 to 15% below the measured edge of absorption, by our tests."], "values": {"refractive_index_at_long_wavelengths": 1.72, "electronic_permittivity": 2.95, "refractive_index_at_589_nm": 1.75, "refractive_index_at_589_nm_by_polarisation": {"across c": 1.74, "along c": 1.77}, "birefringence_at_long_wavelengths": 0.032, "birefringence_at_589_nm": 0.034, "abbe_number": 34, "onset_of_direct_absorption_at_1_per_μm_eV": 6.08, "onset_above_band_gap_eV": 0.05, "onset_of_direct_absorption_at_10_per_μm_eV": 6.14, "direct_absorption_at_589_nm_per_μm": 0, "efficiency_of_an_ideal_solar_cell_0.5_μm_thick_by_direct_absorption_percent": 0.0}, "structure": {"cell": {"a": 6.233, "c": 8.288}, "sites": [["Rb", "1a", 0, 0, 0], ["K", "1b", 0, 0, 0.5], ["K", "2d", "1/3", "2/3", 0.1809], ["Mo", "2d", "1/3", "2/3", 0.6917], ["O", "2d", "1/3", "2/3", 0.4799], ["O", "6i", 0.1799, 0.8201, 0.7676]], "relaxed_in": "r²SCAN", "starting_structure": "a calculated one from the Alexandria database"}, "ground_state": {"method": "r²SCAN", "program": "dft", "energy_above_hull_meV_per_atom": 53, "magnetic_order": "none"}, "notes_on_the_results": {"notes": ["Every transition is moved up by 1.01 eV, which makes the least direct gap 6.03 eV, as in HSE06. That is also its band gap, to within 0.02 eV.", "The transition across r²SCAN's least direct gap, at M, is forbidden or nearly so: its Kane energy 2|p|²/m is under 0.01 eV. The first transition at that point whose mean Kane energy is 1 eV or more lies 0.30 eV higher.", "The polarisations' onsets lie close together: their spread, from where one reaches 1 per μm to where all do, is 0.04 eV.", "Up to 13 eV, the mean ε₂, smoothed by 0.1 eV, has peaks of 7.5 at 6.3 eV, 4.4 at 8.3 eV, 5.9 at 9.4 eV and 4.5 at 11.1 eV."]}, "run_times": {"this_property": ["HSE06 single point with band energies (14 atoms, 18 k-points, bands at 3 k-points): 18 s on 16 vCPUs (Intel Xeon).", "r²SCAN single point with independent-particle optics (14 atoms, 72 k-points, 120 bands, k·p interpolation between the k-points): 55 s on 4 vCPUs (Intel Xeon).", "r²SCAN single point with independent-particle optics (14 atoms, 72 k-points, 1 k-point for the optics, 42 empty bands): 17 s on 4 vCPUs (Intel Xeon).", "Together these used 9.6 vCPU-minutes."]}}